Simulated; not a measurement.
{"formula": "Zn2MnPN4", "space_group": "I-42m", "property": "band gap", "method": {"name": "HSE06, without phonons or spin–orbit coupling", "program": "dft", "known_error": "In our tests on 44 magnetic insulators of 3d metals, HSE06 missed the measured gap, mostly an edge of absorption, by 0.7 eV on average, and was usually too wide."}, "notes": ["Whether the gap is direct is judged in the zone of the magnetic cell, which is twice as large as the crystal's primitive cell and folds its bands.", "HSE06 can hold up moments and open a false gap in a compound that is really a metal, as many with one d electron or a mixed valence are.", "The remaining notes are on the crystal's structure and ground state.", "r²SCAN can choose the wrong magnetic order, or give one to a crystal that really has none."], "caution": "The crystal's structure or ground state is in some doubt; see the notes after the results.", "values": {"band_gap_eV": 1.05, "gap_type": "indirect", "least_direct_gap_eV": 1.29}, "structure": {"cell": {"a": 4.476, "c": 8.535}, "sites": [["Zn", "4d", 0, 0.5, 0.25], ["Mn", "2a", 0, 0, 0], ["P", "2b", 0, 0, 0.5], ["N", "8i", 0.2177, 0.2177, 0.3933]], "relaxed_in": "r²SCAN", "starting_structure": "a calculated one from the Alexandria database"}, "ground_state": {"method": "r²SCAN", "program": "dft", "energy_above_hull_meV_per_atom": 52, "band_gap_eV": 0.18, "magnetic_order": "antiferromagnetic"}, "notes_on_the_results": {"notes": ["The remaining notes are on the crystal's structure and ground state.", "Calculated moments can open a gap as narrow as this crystal's in one that is really a metal, as r²SCAN's do in TaSe₂, though a real gap may also be wider."]}, "run_times": {"this_property": ["HSE06 single point with band energies (16 atoms, 48 k-points, bands at 5 k-points, spin-polarised): 48 s on 16 vCPUs (AMD EPYC)."]}}